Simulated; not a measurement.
{"formula": "Cu2SiS3", "space_group": "Cc", "property": "relaxed structure and formation energy", "method": {"name": "r²SCAN", "program": "dft", "known_error": "On compounds other than oxides and halides in our tests, it missed measured formation enthalpies by 0.06 eV per atom and volumes by 1.6% on average. Its competing phases and elements may have used any of our builds. Put on one zero, their energies agreed within 0.13 meV per atom in nine of ten, but about one magnetic run in fifty ended in another state."}, "notes": ["A learned potential took the relaxation's first steps, and DFT finished it. No distortion of lower symmetry was looked for, except any that an order of spins or orbitals brings, so the crystal may be unstable against one.", "The hull is built from a list of measured and predicted phases of these elements, in the same method. Most of those were relaxed by a learned potential and then loosely by DFT, which in a few left the potential's cell as it was.", "In our tests the cohesive energies of 22 transition metals missed by 0.4 eV per atom on average, and a compound carries its elements' errors in proportion.", "A label such as Cu1 counts that element's sites, in the structure's order.", "A crystal with this formula and space group has been made, but this one began from another, predicted structure, and needn't have the same arrangement of atoms.", "The formation energy is relative to fcc Cu, diamond Si and orthorhombic S₈.", "The relaxed crystal is itself among the listed phases, one from the Materials Project.", "r²SCAN puts Cu's and Ag's filled d levels too high, so such a compound's gap is typically 0.6 to 1.1 eV too narrow, and can close."], "values": {"formation_energy_eV_per_atom": -0.534, "energy_above_hull_meV_per_atom": 22, "cohesive_energy_eV_per_atom": 4.09, "band_gap_eV": 0.98, "gap_is_direct": false, "least_direct_gap_eV": 1.07, "density_g_per_cm3": 3.99, "volume_Å3_per_atom": 17.45, "magnetic_order": "none", "dimensions_of_bonding": 3, "is_polar": true, "nearest_neighbours_Å": {"Si–S": 2.1, "Cu–S": 2.26}, "neighbours": {"Cu1": "4 S (2 at 2.26, 1 at 2.30 and 1 at 2.32 Å) [CuS₄ tetrahedron]", "Cu2": "4 S at 2.26 to 2.33 Å [CuS₄ tetrahedron, angles 106 to 116°]", "Si": "4 S (2 at 2.10, 1 at 2.24 and 1 at 2.28 Å) [SiS₄ tetrahedron, angles 106 to 115°]", "S1": "1 Si at 2.10 Å and 3 Cu (2 at 2.26 and 1 at 2.27 Å)", "S2": "1 Si at 2.10 Å and 3 Cu (1 at 2.26, 1 at 2.28 and 1 at 2.30 Å)", "S3": "2 Si at 2.24 and 2.28 Å and 2 Cu at 2.32 and 2.33 Å"}, "shortest_distances_of_other_pairs_Å": {"Cu–Si": 3.5, "Cu–Cu": 3.58, "Si–Si": 3.66}, "lowest_mixture_of_other_formulas": [{"formula": "Cu5Si2S7", "space_group": "C2", "share_of_atoms": 0.849, "formation_energy_eV_per_atom": -0.55, "structure_is_by_analogy": true}, {"formula": "SiS2", "space_group": "Ibam", "share_of_atoms": 0.114, "formation_energy_eV_per_atom": -0.759, "structure_is_from": "the Materials Project"}, {"formula": "Cu4Si", "space_group": "P2_13", "share_of_atoms": 0.038, "formation_energy_eV_per_atom": -0.081, "structure_is_from": "our own calculations"}], "energy_above_that_mixture_meV_per_atom": 22}, "measured": ["Measured: band gap 2.56 eV (powder).", "Measured: density 3.63 g/cm³ (low-temperature)."], "structure": {"cell": {"a": 10.975, "b": 6.319, "c": 7.01, "beta": 120.54}, "sites": [["Cu", "4a", 0, 0.0807, 0], ["Cu", "4a", 0.1671, 0.4139, 0.5263], ["Si", "4a", 0.3163, 0.0831, 0.9914], ["S", "4a", 0.1274, 0.0865, 0.3744], ["S", "4a", 0.2924, 0.4044, 0.9005], ["S", "4a", 0.4456, 0.0746, 0.3682]], "relaxed_in": "r²SCAN", "before_relaxation": {"source": "a calculated one from the Alexandria database", "space_group": "Cc", "cell": {"a": 11.057, "b": 6.368, "c": 7.07, "beta": 120.64}, "sites": [["Cu", "4a", 0, 0.0801, 0], ["Cu", "4a", 0.1672, 0.4132, 0.5267], ["Si", "4a", 0.3156, 0.083, 0.9911], ["S", "4a", 0.1266, 0.0867, 0.3742], ["S", "4a", 0.2919, 0.4045, 0.901], ["S", "4a", 0.4449, 0.0749, 0.3685]]}}, "notes_on_the_results": {"notes": ["Through its 4 S, each Cu shares corners with 7 Cu (Cu–S–Cu 103 to 115°) and 5 Si. Through its 4 S, Si shares corners with 10 Cu and 2 Si (Si–S–Si 108°).", "Another structure of this formula, one from the Materials Project in space group Cc too but with its atoms arranged differently, lies 16 meV per atom below the crystal. That structure has a formation energy of −0.551 eV per atom and 17.4 Å³ per atom, and is listed with 12 atoms in its primitive cell. On its own mesh of k-points, that structure's gap is 1.6 eV in r²SCAN.", "The Cu₅Si₂S₇ in the mixture lies 8 meV per atom below a measured form, which is in space group Cc (COD 2107232).", "No moments survive from a start with parallel spins.", "The band gap is indirect, from Γ to a point near k = (0, 0.57, 0). The least direct gap lies at Γ. Here k is in the reciprocal axes of the conventional cell."]}, "run_times": {"relaxation_and_ground_state": ["The learned potential PET-MAD, first guess at the structure, which DFT may not use (12 atoms): 11 s on 4 vCPUs (Intel Xeon).", "r²SCAN single point, 2 runs (12 atoms): 16 s (200 k-points) and 19 s (48 k-points, spin-polarised) on 4 vCPUs (AMD EPYC).", "r²SCAN relaxation (12 atoms, 48 k-points, 6 steps): 22 s on 4 vCPUs (AMD EPYC).", "r²SCAN relaxation (12 atoms, 100 k-points, 2 steps): 7 s on 16 vCPUs (AMD EPYC).", "r²SCAN single point with band energies (12 atoms, 120 k-points, bands at 185 k-points): 18 s on 16 vCPUs (AMD EPYC).", "r²SCAN single point with band energies (12 atoms, 120 k-points, bands at 21 k-points): 20 s on 4 vCPUs (AMD EPYC).", "Together these used 13 vCPU-minutes."]}}